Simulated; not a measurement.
{"material": "amorphous Ga₂Ge₂O₇ on monolayer WSe₂", "family": "amorphous insulators on monolayer channels", "design": {"channel": "WSe2", "host": "Ga", "guest": "Ge", "share": 0.5, "nitrogen": 0}, "what": "one cell of amorphous Ga₂Ge₂O₇", "formula": "Ga22Ge22O77", "method": "Quenched from the melt with the learned potential PET-MAD, which also gave the vibrations, and relaxed with its cell in r²SCAN (our DFT code). The gap with vibrations is from one snapshot, so its difference from the gap at rest is noisy. A gap is at Γ. It passes over one filled level for every 20 anions, and up to as many empty ones that are spread over fewer than ten atoms. The optical permittivity is from r²SCAN in VASP.", "check_against_measurements": {"summary": "This method failed its check, against 20 barriers for holes by photoemission on MoS₂ and WS₂ of one or more layers. A change of insulator was 1.31 eV off (root mean square), where 0.5 was allowed and predicting no change gives 1.28. The values were 1.0 eV off, and the worst, one each of TiO₂ and ZnO, 2.5 eV. Three changes of channel on silica were 0.95 eV off, against 0.57. Six conduction edges by internal photoemission were from 0.4 eV too low to 1.4 eV too high. These figures are from before hydrogen was tethered to the anions in the melt. The channel's gap, which the barrier for electrons subtracts, is unchecked, as are the density, the permittivity and the bonds.", "properties": {}}, "caveats": ["By our own rule, a cell is partly crystallised if its cations' strongest Bragg peak is over half a perfect crystal's. Glassy ones have 0.15 to 0.4 of it, and some lie between.", "The hybrid's gaps of these glasses can miss those of real films by about 2 eV either way. Silica's is 9.9 eV against a measured 8.9 (Afanas'ev and Stesmans, 2000)."], "quench_ps": 15.0, "partly_crystallised": false, "density_g_cm3": 4.147, "optical_permittivity_zz": 2.934, "gap_ev": {"r2scan": 3.053, "hse06": 4.234, "dielectric_dependent_pbe0": 5.917, "dielectric_dependent_pbe0_with_vibrations": 5.637}, "cations": {"Ga": {"anions_around": 4.227, "median_bond_angstrom": 1.859}, "Ge": {"anions_around": 4.0, "median_bond_angstrom": 1.753}}, "largest_force_left_ev_angstrom": 0.025, "structure_from_learned_potential": {"lattice_angstrom": [[12.123, 0.0, 0.0], [0.0, 12.123, 0.0], [0.0, 0.0, 12.123]], "sites_fractional": [["O", 0.8768, 0.4517, 0.986], ["O", 0.0391, 0.4866, 0.8319], ["O", 0.0072, 0.4102, 0.587], ["O", 0.8971, 0.2784, 0.7662], ["Ga", 0.2167, 0.5379, 0.4932], ["O", 0.4951, 0.335, 0.2518], ["Ga", 0.489, 0.0833, 0.959], ["O", 0.0843, 0.5254, 0.175], ["Ga", 0.1905, 0.5378, 0.8742], ["O", 0.3592, 0.2475, 0.7001], ["O", 0.15, 0.7984, 0.4605], ["O", 0.3635, 0.5702, 0.453], ["Ge", 0.2916, 0.9214, 0.997], ["O", 0.0399, 0.1876, 0.5115], ["Ga", 0.0049, 0.3709, 0.7394], ["O", 0.3799, 0.0256, 0.0402], ["Ga", 0.545, 0.4689, 0.185], ["Ga", 0.1359, 0.7197, 0.3373], ["Ga", 0.4062, 0.0905, 0.6987], ["Ga", 0.5506, 0.7228, 0.1906], ["Ge", 0.7478, 0.7604, 0.889], ["O", 0.2655, 0.2698, 0.1441], ["Ge", 0.7691, 0.2221, 0.7915], ["Ge", 0.3789, 0.6908, 0.982], ["O", 0.4679, 0.0537, 0.57], ["Ga", 0.4104, 0.605, 0.5958], ["Ge", 0.8354, 0.2469, 0.2518], ["O", 0.918, 0.3581, 0.2077], ["Ga", 0.2282, 0.5033, 0.1196], ["O", 0.0149, 0.649, 0.9907], ["O", 0.5987, 0.9142, 0.425], ["Ge", 0.5766, 0.2401, 0.3337], ["O", 0.2571, 0.861, 0.1247], ["O", 0.1711, 0.9424, 0.9282], ["O", 0.2581, 0.6082, 0.0095], ["O", 0.0593, 0.7516, 0.2131], ["Ge", 0.4125, 0.3786, 0.7348], ["Ga", 0.3725, 0.5981, 0.3096], ["O", 0.5158, 0.7075, 0.6013], ["O", 0.3679, 0.8201, 0.9238], ["O", 0.133, 0.8692, 0.6642], ["O", 0.436, 0.4356, 0.0748], ["Ge", 0.7565, 0.6043, 0.1161], ["Ge", 0.252, 0.0772, 0.3727], ["O", 0.8921, 0.1377, 0.3243], ["O", 0.3141, 0.4493, 0.8294], ["O", 0.1001, 0.3324, 0.3279], ["O", 0.3172, 0.2052, 0.3668], ["O", 0.5195, 0.5896, 0.2744], ["O", 0.234, 0.3859, 0.4912], ["O", 0.6943, 0.7155, 0.1804], ["Ga", 0.4485, 0.4676, 0.9263], ["Ge", 0.3453, 0.8584, 0.2364], ["O", 0.5167, 0.2193, 0.0391], ["O", 0.296, 0.7326, 0.2995], ["O", 0.6282, 0.9035, 0.6562], ["O", 0.1212, 0.0839, 0.3086], ["O", 0.2988, 0.4729, 0.2519], ["O", 0.0371, 0.241, 0.0296], ["O", 0.2482, 0.6202, 0.6167], ["Ge", 0.7279, 0.955, 0.0567], ["Ge", 0.877, 0.4255, 0.5178], ["O", 0.7266, 0.2812, 0.9139], ["O", 0.7005, 0.0911, 0.5247], ["Ge", 0.121, 0.9214, 0.5239], ["O", 0.5111, 0.366, 0.8389], ["Ga", 0.2281, 0.2101, 0.7776], ["O", 0.4919, 0.0731, 0.8153], ["O", 0.4938, 0.8594, 0.2304], ["O", 0.1217, 0.5759, 0.3839], ["O", 0.5717, 0.2745, 0.4733], ["O", 0.8462, 0.8478, 0.8269], ["O", 0.6747, 0.8391, 0.9887], ["O", 0.6381, 0.0601, 0.0068], ["O", 0.8139, 0.5102, 0.6144], ["O", 0.9958, 0.9747, 0.4718], ["Ga", 0.1401, 0.9685, 0.7859], ["Ge", 0.0101, 0.1029, 0.4013], ["Ga", 0.5957, 0.9716, 0.2889], ["Ge", 0.0082, 0.6449, 0.1346], ["O", 0.6764, 0.4848, 0.1183], ["O", 0.424, 0.6914, 0.1183], ["O", 0.4487, 0.4653, 0.6311], ["Ga", 0.1167, 0.307, 0.5437], ["Ge", 0.689, 0.232, 0.5509], ["O", 0.1798, 0.4209, 0.0018], ["Ga", 0.6725, 0.2077, 0.0284], ["O", 0.134, 0.2971, 0.7027], ["O", 0.2507, 0.0659, 0.7351], ["Ga", 0.916, 0.3259, 0.0538], ["O", 0.223, 0.0245, 0.5065], ["O", 0.9018, 0.4825, 0.3919], ["O", 0.5458, 0.1143, 0.2781], ["Ga", 0.4136, 0.2859, 0.1229], ["Ge", 0.5953, 0.9901, 0.5459], ["O", 0.7665, 0.7291, 0.6026], ["Ga", 0.1333, 0.7064, 0.6805], ["O", 0.3366, 0.9757, 0.3168], ["O", 0.6461, 0.7175, 0.7982], ["Ge", 0.9288, 0.5613, 0.9098], ["O", 0.882, 0.5974, 0.1851], ["O", 0.2487, 0.2105, 0.9243], ["O", 0.8627, 0.6299, 0.7993], ["O", 0.6705, 0.257, 0.6903], ["Ge", 0.1746, 0.2766, 0.026], ["O", 0.8098, 0.2984, 0.5055], ["O", 0.7072, 0.2912, 0.2956], ["O", 0.7917, 0.6487, 0.9798], ["Ga", 0.0176, 0.4533, 0.3008], ["O", 0.7788, 0.0778, 0.7995], ["Ge", 0.6353, 0.7599, 0.6601], ["Ga", 0.2473, 0.3358, 0.3341], ["O", 0.0025, 0.6674, 0.6139], ["O", 0.8582, 0.9907, 0.0031], ["O", 0.1723, 0.6753, 0.8191], ["Ge", 0.8779, 0.9881, 0.8564], ["O", 0.002, 0.0251, 0.7982], ["O", 0.47, 0.6124, 0.9062], ["O", 0.7151, 0.9581, 0.1978], ["O", 0.8046, 0.219, 0.1079], ["Ge", 0.8682, 0.6405, 0.6527]]}, "structure_after_r2scan": {"lattice_angstrom": [[11.644, -0.258, -0.229], [-0.258, 12.15, 0.257], [-0.229, 0.257, 12.367]], "sites_fractional": [["O", 0.8748, 0.4511, 0.9811], ["O", 0.0476, 0.4873, 0.8209], ["O", 0.0117, 0.4227, 0.5732], ["O", 0.8864, 0.3034, 0.7602], ["Ga", 0.2139, 0.5335, 0.4954], ["O", 0.493, 0.3279, 0.2478], ["Ga", 0.4742, 0.084, 0.957], ["O", 0.1003, 0.5199, 0.1717], ["Ga", 0.2024, 0.5365, 0.8753], ["O", 0.3716, 0.256, 0.713], ["O", 0.1364, 0.7899, 0.4534], ["O", 0.3654, 0.5726, 0.4555], ["Ge", 0.2852, 0.9073, 0.9936], ["O", 0.0446, 0.1727, 0.5203], ["Ga", 0.0115, 0.3782, 0.7239], ["O", 0.3587, 0.0269, 0.0334], ["Ga", 0.5354, 0.4711, 0.1931], ["Ga", 0.1303, 0.7151, 0.3318], ["Ga", 0.4113, 0.0994, 0.6992], ["Ga", 0.5609, 0.7234, 0.2064], ["Ge", 0.7291, 0.7688, 0.8995], ["O", 0.2499, 0.2617, 0.1341], ["Ge", 0.7662, 0.2257, 0.7937], ["Ge", 0.3924, 0.6888, 0.9978], ["O", 0.4678, 0.0642, 0.5734], ["Ga", 0.4145, 0.607, 0.5953], ["Ge", 0.8365, 0.2542, 0.2555], ["O", 0.9353, 0.3491, 0.1966], ["Ga", 0.2444, 0.4839, 0.1149], ["O", 0.0229, 0.6419, 0.9791], ["O", 0.5971, 0.927, 0.4316], ["Ge", 0.5825, 0.2428, 0.3349], ["O", 0.2548, 0.8465, 0.1213], ["O", 0.1663, 0.9094, 0.9099], ["O", 0.2666, 0.6012, 0.0101], ["O", 0.0582, 0.742, 0.2018], ["Ge", 0.4308, 0.387, 0.7478], ["Ga", 0.3731, 0.5984, 0.3133], ["O", 0.5116, 0.7236, 0.5968], ["O", 0.3863, 0.8204, 0.9409], ["O", 0.1352, 0.8654, 0.6573], ["O", 0.4184, 0.4338, 0.0802], ["Ge", 0.7533, 0.6033, 0.1088], ["Ge", 0.2494, 0.0744, 0.3646], ["O", 0.8776, 0.1409, 0.3357], ["O", 0.3318, 0.4553, 0.8361], ["O", 0.096, 0.3338, 0.3583], ["O", 0.3205, 0.2044, 0.3609], ["O", 0.5278, 0.5839, 0.288], ["O", 0.2467, 0.3839, 0.5012], ["O", 0.7067, 0.7103, 0.1828], ["Ga", 0.4662, 0.4723, 0.9385], ["Ge", 0.3445, 0.8583, 0.2356], ["O", 0.5027, 0.2227, 0.0324], ["O", 0.2964, 0.7337, 0.3063], ["O", 0.632, 0.9154, 0.6607], ["O", 0.1082, 0.0875, 0.3109], ["O", 0.3046, 0.4643, 0.2599], ["O", 0.0177, 0.2325, 0.0095], ["O", 0.2493, 0.6145, 0.6152], ["Ge", 0.7241, 0.9577, 0.0609], ["Ge", 0.8731, 0.4398, 0.5053], ["O", 0.7483, 0.2671, 0.9259], ["O", 0.7062, 0.1033, 0.5321], ["Ge", 0.1172, 0.9104, 0.5162], ["O", 0.5355, 0.3803, 0.8534], ["Ga", 0.2262, 0.2119, 0.7701], ["O", 0.4962, 0.0754, 0.819], ["O", 0.4994, 0.8584, 0.2385], ["O", 0.1178, 0.5695, 0.3808], ["O", 0.5663, 0.2763, 0.4694], ["O", 0.8375, 0.8518, 0.8375], ["O", 0.6597, 0.8434, 0.9957], ["O", 0.6243, 0.0592, 0.0187], ["O", 0.8035, 0.5256, 0.5868], ["O", 0.9856, 0.9653, 0.4712], ["Ga", 0.1378, 0.9641, 0.7746], ["Ge", 0.0018, 0.0989, 0.4083], ["Ga", 0.6067, 0.9755, 0.293], ["Ge", 0.0185, 0.6333, 0.1207], ["O", 0.6594, 0.4867, 0.1103], ["O", 0.4245, 0.6847, 0.1374], ["O", 0.4671, 0.4754, 0.6432], ["Ga", 0.1067, 0.3085, 0.5281], ["Ge", 0.6838, 0.24, 0.5584], ["O", 0.1745, 0.4169, 0.995], ["Ga", 0.6607, 0.2072, 0.0325], ["O", 0.1334, 0.2993, 0.6905], ["O", 0.2498, 0.0704, 0.7289], ["Ga", 0.8979, 0.3154, 0.04], ["O", 0.2309, 0.0089, 0.4936], ["O", 0.8921, 0.4736, 0.3721], ["O", 0.5634, 0.1187, 0.274], ["Ga", 0.4044, 0.2775, 0.1245], ["Ge", 0.5957, 0.0001, 0.5489], ["O", 0.7684, 0.7427, 0.6117], ["Ga", 0.1436, 0.703, 0.681], ["O", 0.3295, 0.9837, 0.2943], ["O", 0.6324, 0.7254, 0.799], ["Ge", 0.9365, 0.5508, 0.8972], ["O", 0.8876, 0.5793, 0.169], ["O", 0.2375, 0.2102, 0.9152], ["O", 0.8543, 0.6122, 0.7929], ["O", 0.6556, 0.2565, 0.695], ["Ge", 0.1616, 0.2709, 0.0118], ["O", 0.811, 0.3073, 0.52], ["O", 0.7152, 0.3098, 0.3047], ["O", 0.7821, 0.6551, 0.9769], ["Ga", 0.02, 0.4521, 0.294], ["O", 0.7765, 0.0827, 0.7977], ["Ge", 0.6353, 0.7726, 0.6635], ["Ga", 0.2545, 0.339, 0.3535], ["O", 0.0042, 0.666, 0.6177], ["O", 0.8561, 0.9976, 0.0027], ["O", 0.1963, 0.6747, 0.8154], ["Ge", 0.8755, 0.992, 0.8592], ["O", 0.0026, 0.0279, 0.7967], ["O", 0.4987, 0.6177, 0.9415], ["O", 0.7212, 0.9516, 0.2005], ["O", 0.7891, 0.2175, 0.1217], ["Ge", 0.8638, 0.6418, 0.6524]]}, "run_times": ["r²SCAN and HSE06 on the channel in our DFT code, 2 runs (3 to 12 atoms): 24 to 45 s each on 16 vCPUs (AMD EPYC, Intel Xeon).", "melt, quench and vibrations of the glass with PET-MAD, 6 runs (121 atoms): 2,580 to 3,208 s each on 4 vCPUs (AMD EPYC).", "r²SCAN relaxation of the glass in our DFT code, 6 runs (121 atoms): 182 to 1,149 s each on 16 vCPUs (AMD EPYC, Intel Xeon).", "levels of the glass in our DFT code, once with HSE06 and twice with dielectric-dependent PBE0, 6 runs (121 atoms): 630 to 1,525 s each on 16 vCPUs (AMD EPYC, Intel Xeon).", "melt and quench of the film with PET-MAD, 16 runs (155 atoms): 2,557 to 3,363 s each on 4 vCPUs (AMD EPYC).", "relaxation of the sheet on the film with PET-MAD and D3, 16 runs (191 atoms): 334 to 988 s each on 4 vCPUs (AMD EPYC).", "r²SCAN+rVV10 relaxation of the stack in our DFT code, 16 runs (191 atoms): 135 to 217 s each on 16 vCPUs (AMD EPYC, Intel Xeon)."]}